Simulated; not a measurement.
{"formula": "PdTeO3", "space_group": "P2_1/m", "property": "infrared spectrum", "method": {"name": "r²SCAN+rVV10, from the harmonic vibrations at Γ and the Born charges, with the response to a field in r²SCAN", "program": "dft", "known_error": "In our tests of r²SCAN on 200 measured infrared and Raman lines of 41 crystals, half of the frequencies were within 1.6% and nine in ten within 7%, soft ones worst, but no intensity was compared with a measurement."}, "notes": ["By symmetry, the optical modes are 7Ag + 5Bg, seen in Raman spectra alone; and 7Au + 8Bu, seen in infrared spectra alone.", "Only a few kinds of bond are examined in naming a mode's motion, so it may also stretch others.", "The lines are at their harmonic, transverse frequencies. Stability away from Γ wasn't calculated. Intensities are areas, averaged over directions and for a mole of the formula as it's written. A relative one has the largest as 100, and is null where symmetry forbids the line. Brackets give the direction of the field that is absorbed. Only the main shares of the kinetic energy are given.", "The values leave out spin–orbit coupling."], "caution": "The crystal's structure or ground state is in some doubt; see the notes after the results.", "values": {"infrared_active_lines": 15, "strongest_line_cm-1": 581, "its_intensity_km_per_mol": 627, "total_intensity_km_per_mol": 2598, "highest_polar_longitudinal_frequency_cm-1": 728, "lines": [{"frequency_cm-1": 88, "symmetry": "Au (∥ b)", "relative_intensity": 4, "raman_active": false, "kinetic_energy": "Pd 60%, Te 24%, O 15%"}, {"frequency_cm-1": 123, "symmetry": "Ag", "relative_intensity": null, "raman_active": true, "kinetic_energy": "Te 76%, O 24%"}, {"frequency_cm-1": 124, "symmetry": "Bg", "relative_intensity": null, "raman_active": true, "kinetic_energy": "Te 57%, O 43%"}, {"frequency_cm-1": 129, "symmetry": "Ag", "relative_intensity": null, "raman_active": true, "kinetic_energy": "Te 90%"}, {"frequency_cm-1": 142, "symmetry": "Au (∥ b)", "relative_intensity": 0, "raman_active": false, "kinetic_energy": "Pd 84%, O 16%"}, {"frequency_cm-1": 155, "symmetry": "Bu (⊥ b)", "relative_intensity": 10, "raman_active": false, "kinetic_energy": "Pd 69%, Te 29%"}, {"frequency_cm-1": 190, "symmetry": "Bg", "relative_intensity": null, "raman_active": true, "kinetic_energy": "O 72%, Te 28%"}, {"frequency_cm-1": 195, "symmetry": "Bu (⊥ b)", "relative_intensity": 3, "raman_active": false, "kinetic_energy": "Pd 50%, Te 33%, O 17%"}, {"frequency_cm-1": 208, "symmetry": "Au (∥ b)", "relative_intensity": 1, "raman_active": false, "kinetic_energy": "Pd 68%, Te 17%"}, {"frequency_cm-1": 239, "symmetry": "Ag", "relative_intensity": null, "raman_active": true, "kinetic_energy": "O 82%, Te 18%"}, {"frequency_cm-1": 244, "symmetry": "Au (∥ b)", "relative_intensity": 0, "raman_active": false, "kinetic_energy": "O 86%"}, {"frequency_cm-1": 255, "symmetry": "Bu (⊥ b)", "relative_intensity": 14, "raman_active": false, "kinetic_energy": "Pd 47%, Te 31%, O 22%"}, {"frequency_cm-1": 319, "symmetry": "Bu (⊥ b)", "relative_intensity": 23, "raman_active": false, "kinetic_energy": "O 72%, Pd 24%"}, {"frequency_cm-1": 401, "symmetry": "Ag", "relative_intensity": null, "raman_active": true, "kinetic_energy": "O 97%"}, {"frequency_cm-1": 430, "symmetry": "Bu (⊥ b)", "relative_intensity": 37, "raman_active": false, "kinetic_energy": "O 86%", "motion": "stretches Pd–O"}, {"frequency_cm-1": 436, "symmetry": "Bg", "relative_intensity": null, "raman_active": true, "kinetic_energy": "O 94%", "motion": "stretches Pd–O"}, {"frequency_cm-1": 450, "symmetry": "Au (∥ b)", "relative_intensity": 9, "raman_active": false, "kinetic_energy": "O 75%, Pd 23%", "motion": "stretches Pd–O"}, {"frequency_cm-1": 495, "symmetry": "Ag", "relative_intensity": null, "raman_active": true, "kinetic_energy": "O 98%"}, {"frequency_cm-1": 508, "symmetry": "Bu (⊥ b)", "relative_intensity": 51, "raman_active": false, "kinetic_energy": "O 79%, Pd 18%", "motion": "stretches Pd–O"}, {"frequency_cm-1": 531, "symmetry": "Bg", "relative_intensity": null, "raman_active": true, "kinetic_energy": "O 100%", "motion": "stretches Pd–O"}, {"frequency_cm-1": 544, "symmetry": "Au (∥ b)", "relative_intensity": 46, "raman_active": false, "kinetic_energy": "O 86%", "motion": "stretches Pd–O"}, {"frequency_cm-1": 581, "symmetry": "Bu (⊥ b)", "relative_intensity": 100, "raman_active": false, "kinetic_energy": "O 95%", "motion": "stretches Te–O and Pd–O"}, {"frequency_cm-1": 596, "symmetry": "Ag", "relative_intensity": null, "raman_active": true, "kinetic_energy": "O 95%", "motion": "stretches Te–O"}, {"frequency_cm-1": 633, "symmetry": "Au (∥ b)", "relative_intensity": 65, "raman_active": false, "kinetic_energy": "O 90%", "motion": "stretches Te–O"}, {"frequency_cm-1": 684, "symmetry": "Bg", "relative_intensity": null, "raman_active": true, "kinetic_energy": "O 92%", "motion": "stretches Te–O"}, {"frequency_cm-1": 694, "symmetry": "Bu (⊥ b)", "relative_intensity": 50, "raman_active": false, "kinetic_energy": "O 93%", "motion": "stretches Te–O"}, {"frequency_cm-1": 702, "symmetry": "Ag", "relative_intensity": null, "raman_active": true, "kinetic_energy": "O 95%", "motion": "stretches Te–O"}]}, "structure": {"cell": {"a": 3.885, "b": 6.245, "c": 6.396, "beta": 102.86}, "sites": [["Pd", "2a", 0, 0, 0], ["Te", "2e", 0.3561, 0.25, 0.6421], ["O", "2e", 0.2891, 0.25, 0.937], ["O", "4f", 0.3132, 0.5241, 0.2965]], "relaxed_in": "r²SCAN+rVV10", "starting_structure": "a calculated one from the Alexandria database"}, "ground_state": {"method": "r²SCAN+rVV10", "program": "dft", "energy_above_hull_meV_per_atom": 70, "magnetic_order": "none"}, "notes_on_the_results": {"notes": ["The Born charges, as means over directions and each element's atoms, are 1.53 for Pd, 3.83 for Te and −1.79 for O. A line's dipole needn't follow from the mean Born charges, since their principal values run from −0.14 to 2.89 for Pd, from 3.21 to 4.67 for Te and from −2.80 to −0.39 for O.", "The remaining notes are on the crystal's structure and ground state.", "Learned potentials relaxed some other structures of this formula and put them higher, and DFT didn't calculate them, so one may still be lower.", "In our tests on compounds of Rh, Ir, Pd, Pt or Au with oxygen or a halogen, so narrow a gap in r²SCAN+rVV10 was typically 45 to 65% narrower than HSE06's, which may itself be too wide."]}, "run_times": {"this_property": ["r²SCAN+rVV10 finite-difference Γ-point phonons with their ground state (10 atoms, 144 k-points): 61 s on 16 vCPUs (Intel Xeon).", "r²SCAN DFPT permittivity and Born charges with their ground state (10 atoms, 144 k-points, further k-points of its own for the field's response): 42 s on 16 vCPUs (Intel Xeon).", "Together these used 27 vCPU-minutes."]}}